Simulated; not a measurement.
{"formula": "La2Pt4Zn5", "space_group": "Fmmm", "property": "relaxed structure and formation energy", "method": {"name": "r²SCAN", "program": "our DFT code", "known_error": "On alloys and other crystals with few anions or none in our tests, it missed measured formation enthalpies by 0.05 eV per atom and volumes by 1.5% on average. Its competing phases and elements may have used any of our builds. Put on one zero, their energies agreed within 0.13 meV per atom in nine of ten, but about one magnetic run in fifty ended in another state."}, "notes": ["A learned potential took the relaxation's first steps, and DFT finished it. No distortion of lower symmetry was looked for, except any that an order of spins or orbitals brings, so the crystal may be unstable against one.", "The values with spin–orbit coupling rest on a further run, with no atom moved. All the others leave it out. In our tests on six compounds, our DFT code and VASP differed by 0.01 eV per atom on average in the coupling's effect on the formation energy.", "The hull is built from a list of measured and predicted phases of these elements, in the same method. Most of those were relaxed by a learned potential and then loosely by DFT, which in a few left the potential's cell as it was.", "In our tests the cohesive energies of 22 transition metals missed by 0.4 eV per atom on average, and a compound carries its elements' errors in proportion.", "The states at the Fermi level are averaged over about 0.1 eV.", "A label such as Zn1 counts that element's sites, in the structure's order.", "The formation energy is relative to double hcp La, fcc Pt and hcp Zn.", "Our list of phases has no other structure of this formula, so none was compared."], "values": {"formation_energy_eV_per_atom": -0.805, "energy_above_hull_meV_per_atom": 42, "cohesive_energy_eV_per_atom": 4.25, "band_gap_eV": 0.0, "states_at_fermi_level_per_eV_per_atom": 0.37, "unenhanced_sommerfeld_coefficient_mJ_per_K2_per_mol_of_atoms": 0.87, "density_g_per_cm3": 10.98, "volume_Å3_per_atom": 19.05, "magnetic_order": "none", "formation_energy_with_spin_orbit_eV_per_atom": -0.782, "band_gap_with_spin_orbit_eV": 0.0, "states_at_fermi_level_with_spin_orbit_per_eV_per_atom": 0.37, "dimensions_of_bonding": 3, "is_polar": false, "nearest_neighbours_Å": {"Pt–Zn": 2.54, "La–Pt": 3.09}, "neighbours": {"La": "6 Pt (4 at 3.09 and 2 at 3.39 Å) and 10 Zn (4 at 3.21, 2 at 3.61 and 4 at 3.68 Å)", "Pt": "5 Zn (1 at 2.54, 2 at 2.56 and 2 at 2.62 Å), 3 Pt (1 at 2.99 and 2 at 3.27 Å) and 3 La (2 at 3.09 and 1 at 3.39 Å)", "Zn1": "4 Pt at 2.54 Å, 4 Zn at 2.78 Å and 4 La at 3.61 Å", "Zn2": "4 Pt at 2.62 Å, 4 Zn (2 at 2.68 and 2 at 2.78 Å) and 4 La at 3.68 Å", "Zn3": "4 Pt at 2.56 Å, 2 Zn at 2.68 Å and 4 La at 3.21 Å"}, "lowest_mixture_of_other_formulas": [{"formula": "LaPt2Zn2", "space_group": "I4/mmm", "share_of_atoms": 0.682, "formation_energy_eV_per_atom": -0.898, "structure_is_from": "OQMD"}, {"formula": "LaPt2Zn4", "space_group": "P4_2/mnm", "share_of_atoms": 0.318, "formation_energy_eV_per_atom": -0.74, "structure_is_from": "Alexandria"}], "energy_above_that_mixture_meV_per_atom": 42}, "structure": {"cell": {"a": 5.354, "b": 9.731, "c": 16.083}, "sites": [["La", "8i", 0, 0, 0.3498], ["Pt", "16m", 0, 0.1538, 0.1277], ["Zn", "4a", 0, 0, 0], ["Zn", "8e", 0.25, 0.25, 0], ["Zn", "8f", 0.25, 0.25, 0.25]], "relaxed_in": "r²SCAN", "before_relaxation": {"source": "a calculated one from the Alexandria database", "space_group": "Fmmm", "cell": {"a": 5.402, "b": 9.723, "c": 16.325}, "sites": [["La", "8i", 0, 0, 0.3513], ["Pt", "16m", 0, 0.1537, 0.1282], ["Zn", "4a", 0, 0, 0], ["Zn", "8e", 0.25, 0.25, 0], ["Zn", "8f", 0.25, 0.25, 0.25]]}}, "notes_on_the_results": {"notes": ["No lower state came from starting with parallel spins."]}, "run_times": {"relaxation_and_ground_state": ["The learned potential PET-MAD, first guess at the structure, which DFT may not use (11 atoms): 15 s on 4 vCPUs (AMD EPYC).", "Our DFT code, r²SCAN single point, 4 runs (11 atoms): from 13 s (192 k-points, light settings) to 26 s (192 k-points, spin-polarised, light settings) on 4 vCPUs (AMD EPYC), summing to 82 s.", "Our DFT code, r²SCAN single point (11 atoms, 486 k-points): 12 s on 16 vCPUs (AMD EPYC).", "Our DFT code, r²SCAN relaxation (11 atoms, 192 k-points, 6 steps): 13 s on 16 vCPUs (AMD EPYC).", "Our DFT code, r²SCAN single point with band energies (11 atoms, 240 k-points, bands at 200 k-points): 16 s on 16 vCPUs (AMD EPYC).", "Our DFT code, r²SCAN single point with density of states (11 atoms, 81 k-points, 648-point k-mesh for the density of states): 11 s on 16 vCPUs (AMD EPYC).", "Our DFT code, r²SCAN+SOC single point with density of states (11 atoms, 81 k-points, 648-point k-mesh for the density of states): 28 s on 16 vCPUs (AMD EPYC).", "Together these used 28 vCPU-minutes."]}}